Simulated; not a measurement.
{"formula": "Sc2Co3Ge", "space_group": "P6_3/mmc", "property": "magnetic moments under pressure", "method": {"name": "r²SCAN, from cells of slightly less and more volume with the shape and atoms relaxed, at 0 K", "program": "dft", "known_error": "In our tests of r²SCAN on three strongly magnetic metals, the net moment's fall with pressure was within 12% of the measured one in two of them, but three times too small in YFe₂, and in 29 crystals whose d ln m/d ln V was 1 or more, another meta-GGA found no magnetic order in half, and typically differed by a factor of two in the rest."}, "notes": ["The remaining notes are on the crystal's structure and ground state.", "r²SCAN puts the magnetic metals Cr, Fe and Co too low in energy beside many of their compounds, so one that has been made can seem unstable, most of all where that element is among its competing phases.", "r²SCAN can give a metal moments that are too large, or that the real one lacks, and can choose the wrong order."], "structure": {"cell": {"a": 4.947, "c": 8.168}, "sites": [["Sc", "4f", "1/3", "2/3", 0.069], ["Co", "6h", 0.826, 0.652, 0.25], ["Ge", "2a", 0, 0, 0]], "relaxed_in": "r²SCAN", "starting_structure": "a calculated one from the Alexandria database"}, "values": {"log_moment_slope_with_log_volume": 1.28, "hydrostatic_bulk_modulus_GPa": 130}, "ground_state": {"method": "r²SCAN", "program": "dft", "energy_above_hull_meV_per_atom": 15, "magnetic_order": "ferromagnetic"}, "notes_on_the_results": {"notes": ["With 2% less and more volume (steps of 0.02 in ln V), and the shape and atoms relaxed, in the same magnetic order, the pressure changes by +2.70 and −2.49 GPa, which is a bulk modulus of 130 GPa. Each 1% of volume changes a by 0.30% and c by 0.41%.", "The integral of the spin density's size, which is 1.07 μB per atom, changes by −2.68% when squeezed and by +2.43% when stretched, so d ln m/d ln V is 1.28. The net moment changes by −0.066 and +0.055 μB per formula unit."]}, "run_times": {"this_property": ["r²SCAN relaxation in a fixed cell, 5 runs (12 atoms, 600 k-points, spin-polarised): from 13 s (1 step) to 51 s (3 steps) on 16 vCPUs, summing to 2.5 min."]}}